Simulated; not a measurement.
{"formula": "Zr3Pd2Al", "space_group": "P4/mmm", "property": "plasma frequency and Fermi velocity", "method": {"name": "r²SCAN", "program": "The DFT code and BoltzTraP2 26.3.1", "known_error": "In our tests on 28 metals, its plasma frequencies missed the measured ones by 13% in the median and were mostly too high, most of all in the magnets Fe and FeSn, at 1.7 and 2.6 times the measured."}, "notes": ["BoltzTraP2 interpolated the bands from 459 irreducible k-points. The sums over the Fermi surface are at 300 K, without spin–orbit coupling. The plasma frequency is Drude's, unscreened. All electrons are taken to have one mean free path λ, which isn't calculated. Correlations that make electrons heavier are left out."], "values": {"plasma_frequency_eV": 4.44, "rms_fermi_velocity_1e5_m_per_s": 3.93, "resistivity_times_mean_free_path_1e-16_ohm_m2": 10.7, "lowest_plasma_frequency_eV": 4.43, "highest_plasma_frequency_eV": 4.44, "resistivity_times_mean_free_path_along_best_axis_1e-16_ohm_m2": 10.3, "resistivity_times_mean_free_path_along_worst_axis_1e-16_ohm_m2": 11.6}, "structure": {"cell": {"a": 3.049, "c": 11.932}, "sites": [["Zr", "1a", 0, 0, 0], ["Zr", "2g", 0, 0, 0.3279], ["Pd", "2h", 0.5, 0.5, 0.1621], ["Al", "1d", 0.5, 0.5, 0.5]], "relaxed_in": "r²SCAN", "starting_structure": "a calculated one from the Alexandria database"}, "ground_state": {"method": "r²SCAN", "program": "dft", "energy_above_hull_meV_per_atom": 93, "magnetic_order": "none"}, "notes_on_the_results": {"notes": ["The plasma frequency is 4.44 eV in the ab plane and 4.43 along c, with a root mean square of 4.44. On their own k-mesh, these sums have 0.90 states per eV and atom at the Fermi level.", "The resistivity times λ is 10.3 × 10⁻¹⁶ Ω m² in the ab plane and 11.6 along c, with a harmonic mean of 10.7."]}, "run_times": {"this_property": ["r²SCAN single point with band energies, 4 runs (6 atoms, 392 k-points): from 15 s (bands at 84 k-points) to 44 s (bands at 320 k-points) on 4 vCPUs (Intel Xeon), summing to 1.8 min.", "r²SCAN single point with band energies (6 atoms, 392 k-points, bands at 459 k-points): 12 s on 16 vCPUs (AMD EPYC).", "BoltzTraP2, band interpolation and Boltzmann transport, 3 runs (6 atoms): from 5 s (7 bands, 84 irreducible k-points) to 8 s (8 bands, 459 irreducible k-points) on 4 vCPUs (AMD EPYC), summing to 18 s.", "Together these used 12 vCPU-minutes."]}}